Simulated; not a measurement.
{"material": "amorphous SiO₂/largely crystalline HfO₂ with an oxide layer of Tb, at 10.9×10¹⁴ cations/cm²", "family": "thinner and thicker dipole layers between amorphous silica and largely crystalline hafnia", "design": {"dopant": "Tb", "codopant": null, "share": 50, "cations": 12}, "added_cations_1e14_per_cm2": {"Tb": 10.88}, "method": "Learned potentials made this structure. NEP89 quenched the two films, and PET-MAD relaxed them, and then, with every mass set to 25 u, melted the middle of the stack at 5000 K, held it at 3200 K for 4.5 ps, cooled it to 1400 K in 9 ps and then to 100 K, and relaxed it. r²SCAN in our DFT code at 500 eV (PAW, Γ point, dipole correction) then relaxed it for up to 12 steps, towards 0.12 eV/Å. Atoms tagged 0 stayed where the potentials put them, and those tagged 2 moved as one body. The undoped stacks' and crystalline oxides' values were calculated beforehand in our DFT code, with the same PAW files. A threshold shift is the vacuum step of a blank, which is the same stack with a layer of HfO₂, less this stack's. The learned potential is poor for open 4f shells, so it melted Y in place of Tb, and only the DFT relaxation tells the two apart. There Tb is trivalent, with its 4f electrons held in the core, so their levels are left out of the gap. The blank's layer has as many cations as this one. What HSE06 adds to the blank is taken from a blank with eight. No cell was tested for whether bonds still join the silica to the hafnia.", "check_against_measurements": "At this dose the method failed its check. With La, Al and Y, mean shifts from the blank were 0.37 V off, where predicting no shift gives 0.29, though the three came out in the measured order. From the stack with no layer, which wasn't the check's zero, they were 0.20 V off. The measured values were interpolated or scaled from other doses, and the other elements and quantities are unchecked at this one. No measured shift was compared for Tb.", "limits": "There is no silicon channel, gate metal or fixed charge, and the layer was put at the interface by hand. The potentials have no explicit long-range electrostatics. PET-MAD's energies favour large dipoles more than r²SCAN's do, so it probably exaggerates differences between layers. The slab's free faces can set its gap. The melt's height is fixed by an assumed volume for each oxide, which the added thickness mostly repeats.", "note": "This is one small glass. Its step scatters from glass to glass by 0.6 to 1.2 V, depending on the layer, so only the mean of many is a prediction. A state's shares are as our DFT code divides it among the atoms, and another division would give other shares.", "caution": "Some of these results are doubtful; see the notes after them.", "zero_of_the_shifts": "The blank only adds HfO₂ to HfO₂, which should shift nothing, yet its vacuum step lies 0.41 ± 0.05 V from that of the stack with no layer, for an unknown cause. So the zero of these shifts is unsure by about that much, and those from the blank were mostly more negative than the measured ones.", "threshold_shift_of_all_cells_V": {"mean": -0.633, "standard_error": 0.089, "cells": 128, "mean_from_the_stack_with_no_layer": -0.223}, "r2SCAN": {"vacuum_step_hafnia_less_silica_eV": -1.727, "slab_gap_eV": 3.738, "highest_filled_state_shares": {"O": 0.95, "Si": 0.02, "Hf": 0.0, "Tb": 0.02}, "lowest_empty_state_shares": {"O": 0.44, "Si": 0.0, "Hf": 0.54, "Tb": 0.02}, "threshold_shift_V": 0.698, "largest_force_left_eV_per_angstrom": 0.108, "dopants": {"Tb": {"effective_coordination_number": 5.48, "oxygen_bond_angstrom": 2.289, "share_of_its_oxygens_on_Si": 0.46, "share_of_its_oxygens_on_Hf": 0.54}}, "Si_O_Si_bridges": 39, "oxygens_on_one_Si": 18, "O_O_bonds": 0}, "structure_from_the_learned_potentials": {"cell_angstrom": [10.5, 10.5, 31.0], "elements": "O Si O Si O O Si Si O Si O Si O O O O Si O O O O Si Si O O O Si O O O O O Si O O O O Si O O O O Si O O Si Si Si O O O Si O O Si O O O O O O Si Si O O O O O Si Si Si Si O Hf O O Hf O O O Hf Hf O O O Hf O Hf O Hf O O Hf O O O O Hf O O O O O Hf Hf O O Hf Hf O O Hf Hf O Hf O O Hf O O O O O O O O Hf O Hf O Hf O O O O O O Hf O O O Hf Hf Hf O Tb O Tb O Tb O O Tb O O O Tb Tb O O Tb Tb Tb Tb O O O O O O Tb Tb O O", "tags": "001110000111110001010111100110010101011101101011111100110110000000000011112222222112121111212222121111112121222222222121111222211122121211112111111111111111111111111111111111", "positions_angstrom": [[10.264, 2.8, 5.658], [2.263, 7.018, 7.203], [10.305, 4.99, 15.144], [5.201, 2.083, 16.008], [3.666, 8.484, 10.765], [3.798, 2.827, 8.448], [10.419, 5.594, 7.698], [8.931, 3.667, 6.167], [3.517, 6.931, 6.2], [4.613, 9.12, 11.901], [4.419, 1.13, 10.271], [3.768, 2.608, 10.05], [7.358, 3.452, 11.475], [3.895, 10.206, 12.872], [2.628, 7.058, 8.783], [5.298, 7.05, 8.023], [6.586, 6.3, 8.616], [7.424, 10.334, 14.484], [7.691, 7.498, 8.681], [8.995, 6.878, 11.044], [1.378, 5.684, 7.019], [8.559, 10.319, 13.312], [3.541, 0.164, 14.4], [9.355, 2.425, 10.193], [0.569, 0.223, 11.265], [4.754, 1.205, 6.506], [3.985, 2.627, 6.843], [5.063, 6.581, 15.05], [2.263, 7.029, 14.492], [5.816, 10.239, 8.477], [1.142, 0.468, 6.288], [7.08, 1.282, 10.068], [9.658, 3.0, 8.728], [2.541, 1.406, 14.185], [2.437, 2.69, 6.295], [8.05, 4.802, 19.102], [10.167, 6.987, 8.475], [8.827, 7.417, 12.593], [4.834, 3.698, 10.599], [5.76, 5.034, 12.601], [7.506, 3.908, 5.381], [1.082, 8.21, 10.631], [5.787, 0.346, 9.957], [3.308, 9.922, 7.598], [10.241, 7.506, 13.376], [5.055, 7.336, 6.436], [0.418, 9.625, 10.141], [9.071, 7.611, 9.536], [6.458, 5.666, 10.108], [8.48, 1.134, 12.339], [9.365, 9.169, 9.835], [6.12, 4.46, 11.147], [1.452, 8.335, 6.694], [1.031, 9.946, 8.695], [2.478, 7.449, 10.361], [2.406, 2.709, 10.854], [5.306, 8.948, 6.212], [2.496, 6.24, 11.451], [7.809, 6.606, 13.585], [5.923, 6.235, 5.571], [10.247, 4.506, 8.88], [1.723, 9.815, 7.273], [6.281, 4.722, 6.142], [6.855, 5.044, 7.631], [4.933, 3.802, 6.214], [8.547, 2.899, 7.55], [9.44, 5.187, 6.477], [0.447, 2.175, 8.143], [0.943, 2.064, 6.574], [4.836, 10.209, 7.171], [9.891, 3.578, 14.411], [8.054, 2.051, 11.071], [1.621, 3.003, 17.76], [1.999, 6.32, 18.572], [0.666, 6.396, 25.556], [0.66, 8.838, 25.618], [9.415, 2.45, 25.195], [2.411, 6.445, 23.597], [4.161, 6.395, 25.554], [2.412, 1.198, 23.613], [2.411, 7.691, 25.186], [6.093, 9.549, 18.428], [2.112, 1.312, 19.606], [9.412, 9.17, 23.804], [9.232, 2.575, 17.591], [5.914, 2.45, 25.195], [7.396, 8.003, 18.675], [5.845, 0.758, 21.201], [1.773, 7.735, 17.16], [2.428, 5.75, 21.493], [5.909, 6.449, 23.596], [6.941, 2.511, 20.989], [0.664, 5.033, 24.079], [2.412, 3.916, 23.798], [7.663, 8.838, 25.619], [0.663, 3.595, 25.614], [7.748, 10.213, 17.451], [9.412, 7.694, 25.188], [9.02, 7.259, 20.616], [4.072, 10.374, 21.959], [7.663, 10.462, 21.933], [9.575, 7.751, 16.708], [0.598, 5.104, 21.853], [9.354, 5.388, 20.592], [4.162, 10.284, 24.095], [4.097, 2.332, 20.974], [9.415, 6.446, 23.6], [3.5, 7.521, 16.065], [7.664, 10.286, 24.098], [5.914, 3.92, 23.8], [7.664, 1.153, 25.572], [2.413, 2.448, 25.196], [0.662, 10.285, 24.096], [9.416, 3.916, 23.796], [7.666, 5.032, 24.077], [0.666, 1.151, 25.572], [4.16, 8.836, 25.616], [9.422, 0.942, 21.41], [4.164, 1.15, 25.571], [5.787, 6.246, 20.32], [2.341, 7.244, 20.256], [0.258, 2.379, 15.055], [5.874, 9.284, 20.413], [5.914, 9.174, 23.808], [7.666, 3.595, 25.61], [5.913, 1.202, 23.613], [5.912, 7.692, 25.186], [9.901, 2.488, 20.277], [9.161, 9.047, 18.208], [9.606, 10.434, 19.686], [4.162, 5.032, 24.079], [2.411, 9.171, 23.804], [7.652, 5.124, 21.875], [9.413, 1.197, 23.614], [0.123, 5.686, 18.852], [7.661, 6.398, 25.55], [4.184, 4.936, 22.025], [2.59, 1.047, 21.534], [5.054, 8.41, 17.16], [10.399, 0.028, 17.191], [4.162, 3.593, 25.612], [3.394, 2.903, 18.984], [0.251, 1.662, 18.517], [5.883, 4.354, 21.083], [5.804, 0.959, 19.159], [9.28, 5.483, 17.105], [5.888, 9.738, 11.125], [7.015, 7.649, 21.342], [8.178, 8.919, 12.56], [2.386, 3.139, 15.557], [3.672, 5.932, 17.443], [5.147, 7.98, 12.898], [6.575, 8.187, 14.496], [4.004, 2.259, 17.127], [7.225, 5.547, 16.514], [2.884, 9.457, 15.269], [8.75, 1.185, 15.899], [0.917, 5.673, 13.044], [10.322, 3.719, 12.836], [0.718, 0.236, 21.954], [6.684, 4.657, 14.608], [3.929, 5.981, 13.189], [1.197, 1.902, 12.379], [0.602, 8.626, 15.256], [8.338, 3.208, 14.654], [5.352, 3.912, 19.09], [4.863, 0.664, 15.234], [4.93, 3.363, 15.051], [2.484, 4.399, 13.803], [9.937, 10.31, 14.17], [5.895, 6.079, 18.153], [7.307, 2.682, 18.715], [2.638, 4.63, 19.769], [6.678, 2.103, 16.623]]}, "structure_after_r2SCAN": {"cell_angstrom": [10.5, 10.5, 31.0], "elements": "O Si O Si O O Si Si O Si O Si O O O O Si O O O O Si Si O O O Si O O O O O Si O O O O Si O O O O Si O O Si Si Si O O O Si O O Si O O O O O O Si Si O O O O O Si Si Si Si O Hf O O Hf O O O Hf Hf O O O Hf O Hf O Hf O O Hf O O O O Hf O O O O O Hf Hf O O Hf Hf O O Hf Hf O Hf O O Hf O O O O O O O O Hf O Hf O Hf O O O O O O Hf O O O Hf Hf Hf O Tb O Tb O Tb O O Tb O O O Tb Tb O O Tb Tb Tb Tb O O O O O O Tb Tb O O", "tags": "001110000111110001010111100110010101011101101011111100110110000000000011112222222112121111212222121111112121222222222121111222211122121211112111111111111111111111111111111111", "positions_angstrom": [[10.264, 2.8, 5.658], [2.263, 7.018, 7.203], [10.306, 5.125, 14.962], [4.949, 2.394, 15.726], [3.725, 8.521, 10.747], [3.798, 2.827, 8.448], [10.419, 5.594, 7.698], [8.931, 3.667, 6.167], [3.517, 6.931, 6.2], [4.624, 9.174, 11.928], [4.347, 1.115, 10.24], [3.736, 2.608, 10.038], [7.362, 3.542, 11.383], [3.849, 10.35, 12.738], [2.628, 7.058, 8.783], [5.298, 7.05, 8.023], [6.586, 6.3, 8.616], [7.285, 10.299, 14.386], [7.691, 7.498, 8.681], [9.026, 6.864, 11.006], [1.378, 5.684, 7.019], [8.378, 10.332, 13.179], [3.445, 0.34, 14.223], [9.342, 2.398, 10.181], [0.531, 0.256, 11.25], [4.754, 1.205, 6.506], [3.985, 2.627, 6.843], [4.872, 6.516, 15.011], [2.175, 7.14, 14.247], [5.816, 10.239, 8.477], [1.142, 0.468, 6.288], [6.986, 1.38, 9.992], [9.658, 3.0, 8.728], [2.408, 1.546, 14.011], [2.437, 2.69, 6.295], [7.868, 5.106, 18.769], [10.167, 6.987, 8.475], [8.696, 7.487, 12.508], [4.808, 3.675, 10.622], [5.734, 5.105, 12.533], [7.506, 3.908, 5.381], [1.123, 8.239, 10.671], [5.74, 0.373, 9.946], [3.308, 9.922, 7.598], [10.097, 7.638, 13.31], [5.055, 7.336, 6.436], [0.42, 9.641, 10.146], [9.074, 7.623, 9.511], [6.401, 5.702, 10.093], [8.291, 1.217, 12.306], [9.383, 9.17, 9.811], [6.083, 4.488, 11.108], [1.452, 8.335, 6.694], [1.031, 9.946, 8.695], [2.536, 7.517, 10.324], [2.342, 2.77, 10.76], [5.306, 8.948, 6.212], [2.56, 6.238, 11.304], [7.705, 6.658, 13.472], [5.923, 6.235, 5.571], [10.247, 4.506, 8.88], [1.723, 9.815, 7.273], [6.281, 4.722, 6.142], [6.855, 5.044, 7.631], [4.933, 3.802, 6.214], [8.547, 2.899, 7.55], [9.44, 5.187, 6.477], [0.447, 2.175, 8.143], [0.943, 2.064, 6.574], [4.836, 10.209, 7.171], [9.782, 3.825, 14.125], [7.974, 2.112, 11.001], [1.42, 3.331, 17.507], [1.833, 6.634, 18.316], [0.508, 6.708, 25.219], [0.503, 9.149, 25.28], [9.258, 2.762, 24.858], [2.254, 6.757, 23.26], [4.004, 6.706, 25.217], [2.255, 1.509, 23.276], [2.254, 8.003, 24.849], [5.911, 9.88, 18.055], [1.938, 1.605, 19.292], [9.254, 9.482, 23.467], [9.098, 2.884, 17.247], [5.757, 2.761, 24.858], [7.223, 8.364, 18.285], [5.652, 1.06, 20.841], [1.625, 7.992, 16.886], [2.257, 6.05, 21.189], [5.752, 6.761, 23.259], [6.747, 2.805, 20.662], [0.507, 5.344, 23.742], [2.255, 4.227, 23.461], [7.506, 9.15, 25.282], [0.505, 3.906, 25.277], [7.595, 10.706, 17.308], [9.255, 8.005, 24.85], [8.796, 7.6, 20.303], [3.912, 10.651, 21.625], [7.483, 10.733, 21.592], [9.412, 8.056, 16.449], [0.408, 5.423, 21.536], [9.173, 5.739, 20.278], [4.005, 10.596, 23.758], [3.913, 2.624, 20.68], [9.258, 6.757, 23.263], [3.358, 7.702, 15.776], [7.506, 10.597, 23.76], [5.757, 4.232, 23.463], [7.506, 1.464, 25.235], [2.256, 2.759, 24.858], [0.505, 10.596, 23.759], [9.259, 4.227, 23.459], [7.509, 5.344, 23.74], [0.509, 1.462, 25.235], [4.003, 9.148, 25.278], [9.253, 1.183, 21.084], [4.006, 1.462, 25.234], [5.655, 6.57, 20.032], [2.192, 7.563, 19.988], [0.106, 2.523, 14.642], [5.702, 9.6, 20.034], [5.756, 9.486, 23.471], [7.509, 3.906, 25.273], [5.756, 1.513, 23.276], [5.754, 8.004, 24.849], [9.642, 2.727, 19.935], [8.991, 9.371, 17.92], [9.554, 10.642, 19.421], [4.005, 5.343, 23.742], [2.254, 9.482, 23.467], [7.499, 5.416, 21.56], [9.256, 1.508, 23.277], [-0.052, 6.007, 18.604], [7.504, 6.709, 25.213], [4.03, 5.253, 21.696], [2.424, 1.313, 21.204], [5.035, 8.649, 16.705], [10.238, 0.332, 16.906], [4.005, 3.905, 25.274], [3.216, 3.211, 18.709], [0.078, 1.943, 18.211], [5.726, 4.667, 20.759], [5.546, 1.286, 18.81], [9.189, 5.749, 16.806], [5.892, 9.794, 11.134], [6.811, 7.996, 21.114], [8.111, 8.986, 12.334], [2.132, 3.356, 15.297], [3.521, 6.235, 17.288], [5.055, 8.092, 13.03], [6.529, 8.104, 14.701], [3.798, 2.553, 16.872], [7.162, 6.114, 16.167], [2.771, 9.636, 15.077], [8.622, 1.429, 15.567], [0.782, 5.901, 12.639], [10.116, 3.991, 12.547], [0.564, 0.525, 21.65], [6.524, 4.745, 14.541], [3.816, 5.89, 13.124], [1.018, 2.083, 12.254], [0.494, 8.842, 15.005], [8.253, 3.451, 14.438], [5.191, 4.222, 18.789], [4.736, 0.902, 15.087], [4.566, 3.594, 14.704], [2.191, 4.464, 13.466], [9.765, 10.444, 14.009], [5.755, 6.38, 17.855], [7.165, 2.947, 18.396], [2.442, 4.92, 19.503], [6.46, 2.652, 16.23]]}, "notes_on_the_results": {"known_limit": "Where our DFT code holds a lanthanide's 4f shell in the core, it uses pslibrary's PAW files with an added f projector. That projector was set by agreement with VASP, so a repeat in VASP isn't wholly independent. "}, "run_times": ["melt and quench of 2 cells with the learned potential PET-MAD, 64 runs (174 atoms): 2,714 to 5,619 s each on 4 vCPUs (AMD EPYC, Intel Xeon).", "r²SCAN relaxation in our DFT code, 128 runs (174 atoms): 144 to 793 s each on 16 vCPUs (AMD EPYC, Intel Xeon).", "HSE06 single point in our DFT code, 4 runs (174 atoms): 538 to 1,112 s each on 16 vCPUs (AMD EPYC, Intel Xeon)."]}